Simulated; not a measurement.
{"formula": "VPd6Cu", "space_group": "P4/mmm", "property": "magnetocrystalline anisotropy and orbital moments", "method": {"name": "r²SCAN with spin–orbit coupling, in the projected form, by second variation, summed by tetrahedra", "program": "dft", "known_error": "On 20 ferromagnetic metals in our tests, given their measured structures and orders, it had the measured easy direction for 16 and the anisotropy constant within a factor of two for 10, but another order can reverse its sign. r²SCAN has no unique form for spins that can tilt. On 60 random magnets with small cells, in the DFT code but with smearing, older PAW data and coarser k-meshes, the spin–orbit part in its multicollinear form, which we trust less, differed from the projected form's by a median of 21%, and had the other sign for 6. In the projected form, second variation came within 10% of self-consistent runs for 56 of the 58 of those that had both."}, "notes": ["In the calculated order, spins are opposed in all of the V–V pairs at 3.85 Å and in none at 5.44 Å. The real crystal's pattern can be another.", "The anisotropy is for 0 K, and includes the dipolar energy. We haven't tested the orbital moments against measurements.", "The remaining notes are on the crystal's structure and ground state.", "r²SCAN can give a metal moments that are too large, or that the real one lacks, and can choose the wrong order."], "values": {"anisotropy_constant_MJ_per_m3": 0.079, "anisotropy_energy_meV_per_magnetic_atom": 0.056, "easy_axis": "c", "direction_is_clear_of_the_k_point_error": true, "orbital_moments_μB": {"spins along c": {"V": 0.021}, "spins along a": {"V": 0.022}}}, "structure": {"cell": {"a": 3.846, "c": 7.735}, "sites": [["V", "1a", 0, 0, 0], ["Pd", "1c", 0.5, 0.5, 0], ["Pd", "1d", 0.5, 0.5, 0.5], ["Pd", "4i", 0, 0.5, 0.2473], ["Cu", "1b", 0, 0, 0.5]], "relaxed_in": "r²SCAN", "starting_structure": "a calculated one from the Alexandria database"}, "ground_state": {"method": "r²SCAN", "program": "dft", "energy_above_hull_meV_per_atom": 8, "magnetic_order": "antiferromagnetic"}, "notes_on_the_results": {"notes": ["Spin–orbit coupling is added to the collinear state by second variation. In r²SCAN the spin moments within atomic spheres are V ±1.47 μB.", "The easy axis is c. Spins at right angles to it, along a, cost 0.056 meV per magnetic atom more, so K = 0.079 MJ/m³, to within about 0.011 from the k-points and how they are summed.", "In meV per magnetic atom, the energy along a less that along c is made of +0.047 from spin–orbit coupling in second variation with smearing, +0.005 from removing the smearing and +0.005 from the dipolar fields between the atoms (without a sample's shape). Half the change in each element's spin–orbit energy is V −0.003, Pd +0.056, Cu −0.014. That splits what two elements cause together equally between them, and would add up to the first part if second order were exact.", "Orbital moments are means over a site's atoms, projected on orthogonalised (Löwdin) atomic orbitals, in second variation, and positive where parallel to the atom's spin.", "The dipolar part is summed over the spin density of the run without spin–orbit coupling. It leaves out each atom's field on itself, taking an atom to be all the points that lie nearest to it. With touching spheres as the atoms, it would be +0.004 meV per magnetic atom, in place of +0.005.", "In its projected form, r²SCAN sees the spin density only along the direction that is being tested, so a tilt of the spins away from that direction has no exchange field.", "The finest k-mesh has 1,960 points. The directions' energies are summed on it by tetrahedra, which have no smearing but converge more slowly with the k-mesh. The density, the spin and orbital moments and the elements' shares have a Gaussian smearing of 0.1 eV. The PAW data and the cutoff, of 495 eV, are the defaults of the DFT code."]}, "run_times": {"this_property": ["r²SCAN single point (16 atoms, 245 k-points, spin-polarised): 27 s on 8 vCPUs (Intel Xeon).", "NumPy and SciPy, dipolar sum over the spin density: 9 s on 8 vCPUs (Intel Xeon).", "r²SCAN single point with force-theorem magnetic anisotropy, continued from the converged state (16 atoms, 245 k-points, 1,960-point k-mesh for the non-self-consistent bands, spin-polarised): 5.5 min on 8 vCPUs (Intel Xeon).", "Together these used 49 vCPU-minutes."]}}